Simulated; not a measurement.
{"formula": "K3LiHg2F9", "space_group": "P-3m1", "property": "electric field gradients and quadrupole couplings", "method": {"name": "r²SCAN", "program": "dft", "known_error": "These runs use the DFT code's usual PAW data, as the ground state did."}, "notes": ["The gradients are for atoms at rest. Vzz is the tensor's principal value of largest size. A coupling is the size of eQVzz/h, for the isotope's tabulated quadrupole moment Q (Stone, IAEA, INDC(NDS)-0833, 2021). A site's number counts its element's sites in the structure's order.", "Spin–orbit coupling is left out, which can move the gradients at and beside Hg. In our tests it moved some heavy elements' by next to nothing, and Bi's in Bi₂Se₃ by over half.", "We haven't compared a gradient at Hg with measurement, so the known error doesn't cover it.", "The gradients are those of the magnetic state, whose order, uneven filling of the orbitals or slight distortion can give a site a gradient or an asymmetry that the structure's symmetry forbids. Where it makes a site's atoms differ, the largest is given. An NQR line leaves out the hyperfine field of that order, which would split it.", "The remaining notes are on the crystal's structure and ground state.", "Without a U, r²SCAN can turn an insulating oxide or halide with moments into a metal.", "r²SCAN can give a metal moments that are too large, or that the real one lacks, and can choose the wrong order."], "caution": "Some of these results are doubtful; see the notes after them.", "values": {"sites": {"K1": {"Vzz_1e21_V_per_m2": -0.96, "asymmetry": 0.0, "isotope": "39K", "quadrupole_coupling_size_MHz": 1.4, "highest_NQR_line_MHz": 0.702}, "K2": {"Vzz_1e21_V_per_m2": 0.82, "asymmetry": 0.0, "isotope": "39K", "quadrupole_coupling_size_MHz": 1.19, "highest_NQR_line_MHz": 0.596}, "Li": {"Vzz_1e21_V_per_m2": -0.01}, "Hg": {"Vzz_1e21_V_per_m2": 0.98, "asymmetry": 0.0, "Vzz_axis": "along c", "isotope": "201Hg", "quadrupole_coupling_size_MHz": 9.13, "highest_NQR_line_MHz": 4.56}, "F1": {"Vzz_1e21_V_per_m2": 15.9, "asymmetry": 0.02}, "F2": {"Vzz_1e21_V_per_m2": 11.1, "asymmetry": 0.0}}}, "structure": {"cell": {"a": 6.004, "c": 7.485}, "sites": [["K", "1a", 0, 0, 0], ["K", "2d", "1/3", "2/3", 0.3543], ["Li", "1b", 0, 0, 0.5], ["Hg", "2d", "1/3", "2/3", 0.8144], ["F", "3e", 0.5, 0, 0], ["F", "6i", 0.1575, 0.8425, 0.6571]], "relaxed_in": "r²SCAN", "starting_structure": "a calculated one from the Alexandria database"}, "ground_state": {"method": "r²SCAN", "program": "dft", "energy_above_hull_meV_per_atom": 29, "magnetic_order": "ferromagnetic", "kind_of_order_is_decided_in_this_method": false}, "notes_on_the_results": {"notes": ["At K1, K2, Li, F1 and F2, a coarser mesh of k-points may change the gradient by up to a quarter, or by 0.04 × 10²¹ V/m² where it is small.", "At Li the asymmetry comes out as 0.00, and 7Li's coupling and highest NQR line as 0.0094 and 0.0047 MHz. Only Vzz is given as a value, and it shows only that the gradient is near zero, since in a metal so small a one may be mostly the k-mesh's noise.", "The remaining notes are on the crystal's structure and ground state.", "The magnetic order is undecided, since the lowest states are too close to rank with confidence.", "The Hg ions lie on a symmetry axis and, by a rough count from the net moment, may have their d level partly filled, and no run started from a Jahn–Teller distortion that alternates from ion to ion. So r²SCAN could have missed a gap that needs such a distortion, or an order of the orbitals or charges.", "The ground state's Fermi level lies about 0.3 eV below a gap of about 2.6 eV, with 1 hole between them for every 15 atoms."]}, "run_times": {"this_property": ["r²SCAN single point with electric field gradients (15 atoms, 972 k-points, spin-polarised): 79 s on 16 vCPUs (Intel Xeon).", "r²SCAN single point with electric field gradients on a coarser k-mesh as a check (15 atoms, 448 k-points, spin-polarised): 44 s on 4 vCPUs (Intel Xeon).", "Together these used 24 vCPU-minutes."]}}